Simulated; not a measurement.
{"formula": "FeMoTe2", "space_group": "P3m1", "property": "magnetocrystalline anisotropy and orbital moments", "method": {"name": "r²SCAN with spin–orbit coupling, in the projected form, by second variation", "program": "dft", "known_error": "Our tests hardly cover such a crystal, and so don't give its error. r²SCAN has no unique form for spins that can tilt. On 60 random magnets with small cells, in the DFT code but with older PAW data and coarser k-meshes, the spin–orbit part in its multicollinear form, which we trust less, differed from the projected form's by a median of 21%, and had the other sign for 6. In the projected form, second variation came within 10% of self-consistent runs for 56 of the 58 of those that had both."}, "notes": ["These values belong to the calculated collinear order, which may well not be the real one, and another order would have others.", "None of the insulators with first-row d³ or high-spin d⁵ ions that we set against measurement had a measured anisotropy over 0.3 meV per magnetic atom. Where the calculated one was larger, PBE and r²SCAN have differed by as much as a factor of two or three.", "The anisotropy is for 0 K, and includes the dipolar energy. We haven't tested the orbital moments against measurements.", "The remaining notes are on the crystal's structure and ground state.", "r²SCAN's large moments can open a gap in a chalcogenide or pnictide of Fe, Co or Ni that is really a metal, as FeSe is, though a real gap may also be over twice as wide.", "r²SCAN+rVV10 can choose the wrong magnetic order, or give one to a crystal that really has none.", "r²SCAN puts the magnetic metals Cr, Fe and Co too low in energy beside many of their compounds, so this crystal's energy above the hull may be too high."], "caution": "The crystal's structure or ground state is in some doubt; see the notes after the results.", "values": {"anisotropy_constant_MJ_per_m3": 1.16, "anisotropy_energy_meV_per_magnetic_atom": 0.67, "easy_axis": "a", "hard_axis": "[−0.10 −0.19 1]", "direction_is_clear_of_the_known_error": null, "orbital_moments_μB": {"spins along a": {"Fe": 0.071, "Mo": 0.007}, "spins along [0.50 1 0.05]": {"Fe": 0.069, "Mo": 0.001}}}, "structure": {"cell": {"a": 3.934, "c": 6.931}, "sites": [["Fe", "1a", 0, 0, 0], ["Mo", "1b", "1/3", "2/3", 0.117], ["Te", "1a", 0, 0, 0.3609], ["Te", "1c", "2/3", "1/3", 0.8295]], "relaxed_in": "r²SCAN+rVV10", "starting_structure": "a calculated one from the Alexandria database"}, "ground_state": {"method": "r²SCAN+rVV10", "program": "dft", "energy_above_hull_meV_per_atom": 174, "magnetic_order": "antiferromagnetic"}, "notes_on_the_results": {"notes": ["In the calculated order, spins are opposed in 2/3 of the Fe–Fe pairs at 3.93 Å. The real crystal's pattern can be another.", "These values may be far off, even in sign, since it is an insulator whose Fe has 3 of one spin's d orbitals, and none of the other's, over 80% full, but doesn't lie in an octahedron of anions.", "Spin–orbit coupling is added to the collinear state by second variation. In r²SCAN the spin moments within atomic spheres are Fe ±1.43, Mo ±0.10 μB. Without spin–orbit coupling, and on a rough k-mesh, the gap is about 0.2 eV.", "The easiest direction comes out as a. Spins along [0.50 1 0.05] cost 0.67 meV per magnetic atom more, and along [−0.10 −0.19 1], the hardest, 0.88. The barrier between the first two is K = 1.16 MJ/m³, to within about 0.03 from the k-points and their smearing. The order has less symmetry than the crystal, and this is for the domain whose spins are reversed by the shortest step along [110] and kept by that along a.", "In meV per magnetic atom, the energy along [0.50 1 0.05] less that along a is made of +0.67 from spin–orbit coupling in second variation and +0.01 from the dipolar fields between the atoms (without a sample's shape). Half the change in each element's spin–orbit energy is Fe −0.05, Mo +0.32, Te +0.37. That splits what two elements cause together equally between them, and would add up to the first part if second order were exact.", "Orbital moments are means over a site's atoms, projected on orthogonalised (Löwdin) atomic orbitals, in second variation, and positive where parallel to the atom's spin.", "The dipolar part is summed over the spin density of the run without spin–orbit coupling. It leaves out each atom's field on itself, taking an atom to be all the points that lie nearest to it.", "In its projected form, r²SCAN sees the spin density only along the direction that is being tested, so a tilt of the spins away from that direction has no exchange field.", "The finest k-mesh has 840 points, with a smearing of 0.05 eV. The directions are compared by their free energies at that smearing. The PAW data and the cutoff, of 561 eV, are the defaults of the DFT code.", "The remaining notes are on the crystal's structure and ground state.", "In its magnetic order, a distortion strains the crystal by up to 0.9% and shifts atoms by up to 0.02 Å, which is averaged out in the structure that is given."]}, "run_times": {"this_property": ["r²SCAN single point (8 atoms, 105 k-points, spin-polarised): 39 s on 4 vCPUs (Intel Xeon).", "NumPy and SciPy, dipolar sum over the spin density: 6 s on 4 vCPUs (Intel Xeon).", "r²SCAN single point with force-theorem magnetic anisotropy, continued from the converged state (8 atoms, 105 k-points, 840-point k-mesh for the non-self-consistent bands, spin-polarised): 10 min on 4 vCPUs (Intel Xeon).", "Together these used 45 vCPU-minutes."]}}